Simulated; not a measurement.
{"formula": "NaCaVF6", "space_group": "P4_2nm", "property": "refractive index and optical absorption", "method": {"name": "r²SCAN+U by independent particles, moved to HSE06's gap, without excitons, local fields, phonons or spin–orbit coupling", "program": "dft", "known_error": "We have no test on magnets, and in our tests on 54 other crystals with direct gaps over 1.2 eV, it missed the refractive index measured below the gap by 3% on average."}, "notes": ["The onsets share the error of HSE06's gap. In our tests on 44 magnetic insulators of 3d metals, HSE06 missed the measured gap, mostly an edge of absorption, by 0.7 eV on average, and was usually too wide.", "The remaining notes are on the crystal's structure and ground state.", "In our tests on five chlorides and bromides, the gap in r²SCAN with a U was up to 1.5 eV too narrow. We have tested no fluoride, whose gap may be several eV too narrow.", "r²SCAN+U can choose the wrong magnetic order, or give one to a crystal that really has none."], "caution": "Some of these results are doubtful; see the notes after them.", "values": {"refractive_index_at_long_wavelengths": 1.44, "electronic_permittivity": 2.07, "refractive_index_at_589_nm": 1.45, "refractive_index_at_589_nm_by_polarisation": {"across c": 1.44, "along c": 1.46}, "birefringence_at_long_wavelengths": 0.017, "birefringence_at_589_nm": 0.018, "abbe_number": 78, "onset_of_direct_absorption_at_1_per_μm_eV": 7.21, "onset_above_band_gap_eV": 3.51, "onset_of_direct_absorption_at_10_per_μm_eV": 7.51, "direct_absorption_at_589_nm_per_μm": 0, "efficiency_of_an_ideal_solar_cell_0.5_μm_thick_by_direct_absorption_percent": 0.1}, "structure": {"cell": {"a": 4.98, "c": 10.005}, "sites": [["Na", "2a", 0, 0, 0], ["Ca", "2a", 0, 0, 0.3325], ["V", "2a", 0, 0, 0.6666], ["F", "4c", 0.1838, 0.1838, 0.5194], ["F", "4c", 0.1857, 0.1857, 0.8125], ["F", "4c", 0.2253, 0.2253, 0.1691]], "relaxed_in": "r²SCAN+U (U = 1 eV on V)", "starting_structure": "a calculated one from the Alexandria database"}, "ground_state": {"method": "r²SCAN+U", "program": "dft", "energy_above_hull_meV_per_atom": 21, "magnetic_order": "ferromagnetic", "kind_of_order_is_decided_in_this_method": false}, "notes_on_the_results": {"notes": ["Every transition is moved up by 1.86 eV, which makes the least direct gap 3.71 eV, as in HSE06. That is also its band gap.", "The transition across r²SCAN+U's least direct gap, at Γ, is forbidden or nearly so: its Kane energy 2|p|²/m is under 0.01 eV. No transition at that point up to 3.0 eV higher has a mean Kane energy of 1 eV.", "Direct absorption that is under 1 per μm, but can still matter in a thick piece, begins at the least direct gap of 3.71 eV.", "The polarisations' onsets lie close together: their spread, from where one reaches 1 per μm to where all do, is 0.04 eV.", "Up to 11 eV, the mean ε₂, smoothed, has peaks of 0.89 at 7.6 eV and 0.78 at 8.9 eV.", "The shift exceeds the gap that it corrects, so the strength of the absorption near the edge is uncertain. Where that absorption is strong, the index is uncertain too, even at long wavelengths. In a magnet one shift for all transitions is crude, and those within an ion's own shell, which colour many such crystals, are missing.", "The remaining notes are on the crystal's structure and ground state.", "The magnetic order is undecided, since the lowest states are too close to rank with confidence."]}, "run_times": {"this_property": ["HSE06 single point with band energies (18 atoms, 36 k-points, bands at 1 k-point, spin-polarised): 2.1 min on 16 vCPUs (AMD EPYC).", "r²SCAN+U single point with independent-particle optics, 2 runs (18 atoms, 192 k-points, spin-polarised): 54 s (1 k-point for the optics, 46 empty bands) and 6.0 min (74 empty bands) on 16 vCPUs.", "Together these used 2.4 vCPU-hours."]}}